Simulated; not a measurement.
{"formula": "Ti8AlC4", "space_group": "I4/m", "property": "plasma frequency and Fermi velocity", "method": {"name": "r²SCAN", "program": "The DFT code and BoltzTraP2 26.3.1", "known_error": "In our tests on 28 metals, its plasma frequencies missed the measured ones by 13% in the median and were mostly too high, most of all in the magnets Fe and FeSn, at 1.7 and 2.6 times the measured."}, "notes": ["BoltzTraP2 interpolated the bands from 214 irreducible k-points. The sums over the Fermi surface are at 300 K, without spin–orbit coupling. The plasma frequency is Drude's, unscreened. All electrons are taken to have one mean free path λ, which isn't calculated. Correlations that make electrons heavier are left out."], "values": {"plasma_frequency_eV": 2.65, "rms_fermi_velocity_1e5_m_per_s": 2.46, "resistivity_times_mean_free_path_1e-16_ohm_m2": 18.8, "lowest_plasma_frequency_eV": 1.96, "highest_plasma_frequency_eV": 3.65, "resistivity_times_mean_free_path_along_best_axis_1e-16_ohm_m2": 10.5, "resistivity_times_mean_free_path_along_worst_axis_1e-16_ohm_m2": 31.1}, "structure": {"cell": {"a": 10.59, "c": 3.114}, "sites": [["Ti", "8h", 0.0417, 0.3416, 0], ["Ti", "8h", 0.3113, 0.3517, 0], ["Al", "2a", 0, 0, 0], ["C", "8h", 0.1548, 0.6764, 0]], "relaxed_in": "r²SCAN", "starting_structure": "a calculated one from the Alexandria database"}, "ground_state": {"method": "r²SCAN", "program": "dft", "energy_above_hull_meV_per_atom": 34, "magnetic_order": "none"}, "notes_on_the_results": {"notes": ["The plasma frequency is 1.96 eV in the ab plane and 3.65 along c, with a root mean square of 2.65. On their own k-mesh, these sums have 0.60 states per eV and atom at the Fermi level.", "The resistivity times λ is 31.1 × 10⁻¹⁶ Ω m² in the ab plane and 10.5 along c, with a harmonic mean of 18.8."]}, "run_times": {"this_property": ["r²SCAN single point with band energies, 3 runs (13 atoms, 324 k-points): from 9 s (bands at 91 k-points) to 13 s (bands at 320 k-points) on 16 vCPUs (AMD EPYC), summing to 34 s.", "BoltzTraP2, band interpolation and Boltzmann transport, 2 runs (13 atoms, 8 bands): 3 s (91 irreducible k-points) and 3 s (214 irreducible k-points) on 4 vCPUs (Intel Xeon).", "Together these used 9.5 vCPU-minutes."]}}